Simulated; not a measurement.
{"film": "porous organosilicate glass (SiCOH) with two methyl groups to three Si", "guest": "Cr", "charge": "+1", "method": "Plane-wave PAW DFT in our DFT code, at Γ, in fixed periodic cells with one added atom of the guest. Many starts were proposed by a learned potential, and r²SCAN found every structure here, with a cutoff of 330 eV, coarse grids and a held total spin. Energies are single points at those structures, with a free spin and the program's search for lower electronic states, in r²SCAN, r²SCAN+rVV10 and PBEsol at 570 eV, and in HSE06 and DD-PBE0 at 510 eV. (The cutoffs are smooth, and the program's warnings quote their upper ends, 10% higher.) Another method may prefer another site, spin or path than r²SCAN's. DD-PBE0 is PBE0 with 1/ε∞ of exact exchange, here 0.54. A full shell with a wide gap was tested for a magnetic state only in r²SCAN. There is no spin–orbit coupling, and no thermal or zero-point term. A cell's highest filled and lowest empty Kohn–Sham levels are given where they lie at the guest, shifted for its images, which can put them outside the gap.", "cells": "The film is modelled by 5 periodic cells, with no surface, which were chosen from 12 for a low energy and a wide gap. Each was built from chosen groups, with no dangling bond, by Wooten, Winer and Weaire's bond switching on our own rough springs, at a chosen 1.12 g/cm³ and around a pore about 1 nm wide, so its chemistry is assumed, and a deposited film has more defects. The learned potential PET-MAD-S 1.6 then relaxed each, with or without a brief anneal, and kept whichever of 50 or more local disturbances lowered it, and r²SCAN+rVV10 relaxed it to zero stress. This record uses 3 of them.", "check_against_measurements": "This film and charge haven't been checked. In the method's main check, which it missed, singly charged ions' barriers in SiO₂ and As₂Se₃ were about a quarter too low. Six looser comparisons were from 56% too low to 31% too high, and four disputed or doubtful measurements were missed by factors of 2 to 9.", "known_errors": "Cells' barriers scatter by a median 21% of their mean. A missed chain leaves a barrier too high, and a missed site too low. Searched twice as hard from another seed, 11 barriers under 2.8 eV moved by a mean of 7% (37% at worst). Higher ones are usually too high: 11 moved by a mean of 12% (39% at worst), mostly downwards. The RPA, at r²SCAN's structures, differed from 113 full shells' barriers by a mean of 4%, and VASP's r²SCAN from 14 barriers by 1%. In cells four times as large, 9 barriers at charge +1 moved by a mean of 1.4%, and 3 other saddles weren't found again. Real films have rarer and deeper traps, and other defects, than a few small cells do.", "film_alone": {"atoms_in_a_cell": {"Si": 27, "C": 18, "O": 45, "H": 54}, "density_g_per_cm3": 1.29, "r²SCAN_permittivity_at_Γ_as_a_median_of_three_cells": {"static": 2.59, "optical": 1.85}, "gap_at_Γ_eV": {"r²SCAN": 6.39, "r²SCAN+rVV10": 6.26, "PBEsol": 5.65, "HSE06": 7.02, "DD-PBE0": 10.24}}, "definitions": "A cell's barrier is the highest top on the lowest chain of hops found that takes the guest from its lowest site to a site at least 10 Å away, and counts from the lowest site. The search, in r²SCAN, pulled the guest from the low sites in many directions, ran elastic bands between some of them, converged the saddles that mattered, and relaxed to both sides of each. The other methods were run only at the first site and r²SCAN's one or two highest tops, so they can miss their own highest. It's that atom's own barrier, with no field and no other defect. The charge is the whole cell's, and the barrier has no correction for its images. The film's strain energy is that of its atoms as they stand, with the guest taken away, over the untouched film. Its lasting change compares the last site with the first, each emptied and relaxed. Two of the film's atoms count as bonded up to 0.33 Å over their covalent radii's sum, unless both are Si, Ge, B or P and they share two or more N, O or C neighbours. A bond is listed as broken or made only if their distance also changes by over 0.5 Å, and a metal's contacts with metals, Si or Ge aren't listed.", "this_charge's_mean_energy_over_the_stablest_at_mid-gap_eV": {"r²SCAN": 0.0, "HSE06": 0.0}, "mean_barrier_eV": {"r²SCAN": 0.91, "r²SCAN+rVV10": 0.92, "PBEsol": 0.85, "HSE06": 0.87, "DD-PBE0": 0.84}, "methods_spread_percent_of_r²SCAN's": 9, "methods_agree_on_the_cells'_order": true, "rates": {"about": "log₁₀ of the rate a second of such a move, from each method's mean barrier, with an assumed prefactor of 10¹³ a second, no field, and the film and the charge unchanged. An error of 0.2 eV is 1.5 powers of ten at 400 °C.", "100 °C": {"r²SCAN": 0.7, "r²SCAN+rVV10": 0.6, "PBEsol": 1.5, "HSE06": 1.2, "DD-PBE0": 1.7, "r²SCAN's_slowest_and_fastest_cells": [-0.2, 2.2]}, "400 °C": {"r²SCAN": 6.2, "r²SCAN+rVV10": 6.1, "PBEsol": 6.6, "HSE06": 6.5, "DD-PBE0": 6.7, "r²SCAN's_slowest_and_fastest_cells": [5.7, 7.0]}}, "by_cell": {"cell 1": {"search": "241 pulls and 11 bands met 125 sites and 27 converged saddles, in 11,212 force calls, of which the last 4,159 gained little or nothing.", "barrier_eV": {"r²SCAN": 0.8, "r²SCAN+rVV10": 0.8, "PBEsol": 0.82, "HSE06": 0.76, "DD-PBE0": 0.72}, "r²SCAN": {"lowest_site": {"film's_bonds_changed": "none", "neighbours_Å": "O 2.06, O 2.07", "guest's_Bader_charge_e": 0.89, "cell's_moment_μB": 5.0, "guest's_Hirshfeld_moment_μB": 4.59, "highest_filled_level": {"over_the_film's_valence_edge_eV": 1.78, "share_on_the_guest": 0.82}, "film's_strain_energy_eV": 0.57, "atoms_within_3.6_Å_of_the_guest_xyz": "O -0.29 -1.22 1.63; O 0.39 1.02 -1.76; O 1.09 -2.51 -0.14; H 2.57 1.17 0.48; H -2.52 -0.23 -1.56; Si 0.39 -2.71 1.31; Si -0.59 0.38 -2.97; Si 1.67 2.09 -1.65; Si -1.16 -0.66 2.97; C 2.93 1.33 -0.54; O -0.58 0.82 3.19; O -0.07 -1.13 -3.20; C -2.34 0.41 -2.43; H 3.27 0.37 -0.93"}, "highest_top": {"distance_from_the_lowest_site_Å": 5.6, "film's_bonds_changed_since_then": "none", "neighbours_Å": "O 2.21, O 2.45, O 2.64", "guest's_Bader_charge_e": 0.91, "cell's_moment_μB": 5.0, "guest's_Hirshfeld_moment_μB": 4.65, "highest_filled_level": {"over_the_film's_valence_edge_eV": 1.97, "share_on_the_guest": 0.86}, "lowest_empty_level": {"over_the_film's_valence_edge_eV": 3.72, "share_on_the_guest": 0.49}, "film's_strain_energy_eV": 0.52, "atoms_within_3.6_Å_of_the_guest_xyz": "O 0.43 2.07 0.66; H -0.50 0.05 -2.30; O 1.87 -1.47 0.56; O -0.44 -2.20 1.40; O 1.53 0.43 2.32; H 1.24 -0.34 -2.54; Si 0.57 1.75 2.31; C 0.24 -0.40 -2.99; H -1.62 0.60 2.53; Si 0.99 -2.82 0.90; Si 2.69 -0.40 1.54; O 1.06 2.66 -1.75; H -0.02 -1.45 -3.14; Si 0.91 3.34 -0.29; H 3.27 1.14 -0.30; C -1.08 1.41 3.03"}, "hops": [{"top_eV": 0.25, "neighbours_at_the_top_Å": "O 2.11, O 2.21, O 2.55", "next_site_eV": 0.06, "neighbours_there_Å": "O 2.12, O 2.13", "guest_moves_Å": 1.7, "film's_largest_move_Å": 1.3}, {"top_eV": 0.45, "top_is": "the highest point of a pull or a band, as no saddle converged", "neighbours_at_the_top_Å": "H 1.98, H 2.11, O 2.15, O 2.62", "next_site_eV": 0.23, "neighbours_there_Å": "O 2.12, O 2.15", "guest_moves_Å": 3.0, "film's_largest_move_Å": 2.2, "lesser_sites_passed": 1}, {"top_eV": 0.52, "top_is": "the highest point of a pull or a band, as no saddle converged", "neighbours_at_the_top_Å": "H 1.96, H 2.09, O 2.17, O 2.37", "next_site_eV": 0.26, "neighbours_there_Å": "O 2.14, O 2.17, O 2.62", "guest_moves_Å": 0.1, "film's_largest_move_Å": 1.1, "lesser_sites_passed": 1}, {"top_eV": 0.42, "top_is": "a site with next to no barrier beside it", "neighbours_at_the_top_Å": "O 2.12, H 2.13, H 2.13", "next_site_eV": 0.19, "neighbours_there_Å": "O 2.08, O 2.11", "guest_moves_Å": 2.3, "film's_largest_move_Å": 1.6, "lesser_sites_passed": 2}, {"top_eV": 0.77, "neighbours_at_the_top_Å": "O 2.14, O 2.34", "next_site_eV": 0.65, "neighbours_there_Å": "O 2.17, O 2.25", "guest_moves_Å": 2.0, "film's_largest_move_Å": 1.6, "lesser_sites_passed": 1}, {"top_eV": 0.8, "neighbours_at_the_top_Å": "O 2.21, O 2.45, O 2.64", "next_site_eV": 0.42, "neighbours_there_Å": "O 2.11, O 2.16", "guest_moves_Å": 5.8, "film's_largest_move_Å": 1.1, "lesser_sites_passed": 5}], "film's_bonds_changed_at_the_end": "none", "lasting_change_in_the_film_eV": 0.0}}, "cell 2": {"search": "140 pulls and 7 bands met 87 sites and 19 converged saddles, in 7,747 force calls, of which the last 3,899 gained little or nothing.", "barrier_eV": {"r²SCAN": 0.98, "r²SCAN+rVV10": 1.02, "PBEsol": 0.89, "HSE06": 0.92, "DD-PBE0": 0.91}, "r²SCAN": {"lowest_site": {"film's_bonds_changed": "none", "neighbours_Å": "O 2.10, O 2.12, O 2.63", "guest's_Bader_charge_e": 0.89, "cell's_moment_μB": 5.0, "guest's_Hirshfeld_moment_μB": 4.61, "highest_filled_level": {"over_the_film's_valence_edge_eV": 2.0, "share_on_the_guest": 0.83}, "lowest_empty_level": {"over_the_film's_valence_edge_eV": 4.72, "share_on_the_guest": 0.44}, "film's_strain_energy_eV": 0.63, "atoms_within_3.6_Å_of_the_guest_xyz": "O -1.44 1.35 0.73; O 1.73 -1.21 -0.18; O 1.01 2.32 -0.75; O 0.10 0.93 2.74; Si 2.66 -0.56 1.05; O 2.65 1.03 0.80; Si -1.17 1.82 2.32; Si -2.39 2.06 -0.43; O 1.92 -0.90 2.44; H 0.30 -1.62 -2.82; H -0.37 -2.83 -1.72; Si 2.02 -2.46 -1.28; O -3.14 0.87 -1.16; Si 2.50 2.41 -0.05; C 0.51 -2.56 -2.32; O -1.44 2.83 -1.47"}, "highest_top": {"distance_from_the_lowest_site_Å": 10.4, "film's_bonds_changed_since_then": "none", "neighbours_Å": "O 2.14, H 2.16, H 2.21, O 2.50", "guest's_Bader_charge_e": 0.89, "cell's_moment_μB": 5.0, "guest's_Hirshfeld_moment_μB": 4.57, "highest_filled_level": {"over_the_film's_valence_edge_eV": 1.59, "share_on_the_guest": 0.81}, "lowest_empty_level": {"over_the_film's_valence_edge_eV": 3.51, "share_on_the_guest": 0.45}, "film's_strain_energy_eV": 0.51, "atoms_within_3.6_Å_of_the_guest_xyz": "O -1.27 1.63 -0.57; H 2.01 -0.69 0.38; H -0.67 -1.81 -1.07; H 1.71 0.82 1.36; C 2.32 0.35 0.57; O 1.04 1.56 -1.66; H 0.86 -1.43 -2.00; C 0.11 -2.20 -1.76; Si -0.49 2.03 -1.99; Si 2.51 1.41 -0.97; Si -2.11 2.41 0.66; H -2.68 0.33 1.84; H 0.60 -3.03 -1.27; H 3.30 0.22 1.02; O -1.08 1.07 -3.12; O -1.02 2.91 1.76"}, "hops": [{"top_eV": 0.77, "top_is": "the highest point of a pull or a band, as no saddle converged", "neighbours_at_the_top_Å": "H 1.99, O 2.13", "next_site_eV": 0.41, "neighbours_there_Å": "O 2.09, H 2.14, H 2.29, O 2.43", "guest_moves_Å": 2.0, "film's_largest_move_Å": 2.5}, {"top_eV": 0.69, "neighbours_at_the_top_Å": "H 2.07, H 2.08, O 2.14, O 2.65", "next_site_eV": 0.52, "neighbours_there_Å": "H 2.08, H 2.10, O 2.11, O 2.55", "guest_moves_Å": 3.4, "film's_largest_move_Å": 2.0, "lesser_sites_passed": 1}, {"top_eV": 0.72, "neighbours_at_the_top_Å": "H 2.12, O 2.14, O 2.41", "next_site_eV": 0.52, "neighbours_there_Å": "H 2.01, O 2.08, H 2.11, O 2.41", "guest_moves_Å": 1.9, "film's_largest_move_Å": 0.6}, {"top_eV": 0.93, "neighbours_at_the_top_Å": "H 2.08, H 2.10, O 2.24, O 2.53", "next_site_eV": 0.69, "neighbours_there_Å": "H 1.93, O 2.16, O 2.50, O 2.61, O 2.63", "guest_moves_Å": 3.4, "film's_largest_move_Å": 1.1, "lesser_sites_passed": 3}, {"top_eV": 0.98, "neighbours_at_the_top_Å": "O 2.14, H 2.16, H 2.21, O 2.50", "next_site_eV": 0.77, "neighbours_there_Å": "H 2.00, O 2.11, H 2.30", "guest_moves_Å": 3.1, "film's_largest_move_Å": 1.1}], "film's_bonds_changed_at_the_end": "none", "lasting_change_in_the_film_eV": -0.07}}, "cell 3": {"search": "134 pulls and 8 bands met 104 sites and 12 converged saddles, in 7,468 force calls, of which the last 4,135 gained little or nothing.", "barrier_eV": {"r²SCAN": 0.96, "r²SCAN+rVV10": 0.95, "PBEsol": 0.84, "HSE06": 0.94, "DD-PBE0": 0.9}, "r²SCAN": {"lowest_site": {"film's_bonds_changed": "none", "neighbours_Å": "O 2.07, O 2.09", "guest's_Bader_charge_e": 0.89, "cell's_moment_μB": 5.0, "guest's_Hirshfeld_moment_μB": 4.59, "highest_filled_level": {"over_the_film's_valence_edge_eV": 1.65, "share_on_the_guest": 0.8}, "film's_strain_energy_eV": 0.63, "atoms_within_3.6_Å_of_the_guest_xyz": "O 1.61 -1.05 0.77; O -1.84 0.92 -0.37; O -2.11 -0.90 1.39; H 0.74 2.53 1.07; Si -2.65 0.58 1.04; H 1.73 -0.85 -2.36; H 2.55 0.62 -1.77; Si 1.31 -2.00 2.13; O -0.20 -2.53 1.97; Si 2.95 -1.27 -0.26; C 2.63 -0.46 -1.87; Si -2.09 1.91 -1.71; O -2.17 1.66 2.13; O -1.62 0.98 -2.94; H -0.01 3.20 -1.51"}, "highest_top": {"distance_from_the_lowest_site_Å": 8.6, "film's_bonds_changed_since_then": "none", "neighbours_Å": "H 2.09, H 2.14, O 2.23, H 2.29, H 2.29", "guest's_Bader_charge_e": 0.92, "cell's_moment_μB": 5.0, "guest's_Hirshfeld_moment_μB": 4.51, "highest_filled_level": {"over_the_film's_valence_edge_eV": 1.53, "share_on_the_guest": 0.81}, "lowest_empty_level": {"over_the_film's_valence_edge_eV": 4.09, "share_on_the_guest": 0.33}, "film's_strain_energy_eV": 0.54, "atoms_within_3.6_Å_of_the_guest_xyz": "H -1.42 0.01 1.54; H 2.03 0.38 0.55; O 0.13 0.24 -2.21; H -2.23 -0.47 -0.06; H 1.18 -0.52 1.90; C 1.82 0.34 1.63; C -2.36 -0.19 0.99; H 0.57 -2.40 -0.87; O 0.94 2.50 -1.33; Si -0.46 -1.21 -2.80; Si -0.03 1.86 -2.46; O -0.36 1.79 2.68; C 0.45 -2.56 -1.95; O -2.01 -1.20 -2.31; Si 1.22 1.96 2.34; H -2.79 -1.06 1.49; H 2.80 0.08 2.05; O -1.56 2.27 -2.14"}, "hops": [{"top_eV": 0.55, "neighbours_at_the_top_Å": "H 2.05, H 2.12, O 2.19, O 2.38", "next_site_eV": 0.13, "neighbours_there_Å": "O 2.08, O 2.11, O 2.50", "guest_moves_Å": 5.6, "film's_largest_move_Å": 1.5, "lesser_sites_passed": 2}, {"top_eV": 0.74, "top_is": "the highest point of a pull or a band, as no saddle converged", "neighbours_at_the_top_Å": "O 2.08, O 2.38", "next_site_eV": 0.28, "neighbours_there_Å": "O 2.05, O 2.11, O 2.39", "guest_moves_Å": 1.0, "film's_largest_move_Å": 1.4}, {"top_eV": 0.96, "neighbours_at_the_top_Å": "H 2.09, H 2.14, O 2.23, H 2.29, H 2.29", "next_site_eV": 0.67, "neighbours_there_Å": "H 2.06, H 2.11, O 2.13, O 2.42", "guest_moves_Å": 4.3, "film's_largest_move_Å": 1.4, "lesser_sites_passed": 1}, {"top_eV": 0.81, "neighbours_at_the_top_Å": "H 2.17, O 2.19, H 2.25, O 2.65", "next_site_eV": 0.41, "neighbours_there_Å": "O 2.11, H 2.17, H 2.27", "guest_moves_Å": 2.3, "film's_largest_move_Å": 0.9}], "film's_bonds_changed_at_the_end": "none", "lasting_change_in_the_film_eV": 0.0}}}, "run_times": ["further relaxations at one charge, in r²SCAN at the searches' cutoff, in our DFT code, 3 runs (145 atoms): 156 to 169 s each on one H100.", "a stretch of the search for hops, in r²SCAN at the searches' cutoff, in our DFT code, 3 runs (145 atoms): 1,739 to 2,462 s each on one H100.", "bands that could complete a lower chain, in r²SCAN at the searches' cutoff, in our DFT code, 2 runs (145 atoms): 22 to 34 s each on one H100.", "single points in r²SCAN, with the search for lower states, in our DFT code, 10 runs (144 to 145 atoms): 77 to 1,079 s each on 8 vCPUs (AMD EPYC 9755).", "single points in r²SCAN, then r²SCAN+rVV10, then PBEsol, with the search for lower states, in our DFT code, 9 runs (145 atoms): 229 to 435 s each on 8 vCPUs (AMD EPYC 9755).", "single points in HSE06, then DD-PBE0, with the search for lower states, in our DFT code, 9 runs (145 atoms): 37 to 66 s each on one H100.", "relaxations of the film with the guest taken out, in r²SCAN at the searches' cutoff, in our DFT code, 3 runs (144 atoms): 238 to 327 s each on 4 vCPUs (AMD EPYC 9755)."]}